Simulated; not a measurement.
{"subject": "A step of wet etching: the Si–Si bond of SiH(OH)–Si on an edge of a ten-atom cage cut from silicon and capped with H, as on a (100) face, attacked in water by F⁻ with NH₄⁺, with 3 further water molecules", "context": "The cluster is a free molecule that stands for one site of silicon, with no lattice to hold it. The etchant is met in ammonium fluoride. Clusters and etchants are crossed systematically, so this needn't be a workable etch, and one step's rate isn't a film's etch rate.", "cluster_smiles": "O[SiH:1]1[SiH]2[SiH2][SiH]3[SiH2][SiH]([SiH2]2)[SiH2][SiH:2]1[SiH2]3", "etchant_smiles": "[F-:3].[NH4+]", "numbered_atoms": "1 is the centre, 2 leaves it, and 3 or an atom like it attacks. Protons on N, O, S and halogens are free to move, so the names are of the starting forms.", "total_charge": 0, "method": {"search": "A learned potential (OrbMol-v2), with a correction for the solvent that we fitted to DFT, searched at random for the complexes, intermediates and saddles, with protons passing directly or by way of the other molecules. It kept only paths on which the named etchant breaks the named bond, though a water may bind the centre too, and which leave the cluster's other bonds whole. So an attack by another of the molecules, on another bond or on a capping group may be faster. Most of that search ran on a quicker network that we taught to copy the potential, which then refined the lowest. All structures are closed shells, so no path by way of radicals, or of the solid's own electrons and holes, was searched.", "structures_and_vibrations": "B3LYP-D4 in PySCF, in a C-PCM continuum of water with SMD's radii (but at least 2 Å for metals), then converged the lowest candidates, followed each saddle downhill to both its ends by relaxations in short steps, and gave the vibrations, by differences of its forces. Its basis is def2-SVP on H to F, and def2-TZVP on heavier atoms without the main groups' f functions, with diffuse functions on N, chalcogens and halogens. Every structure, vibration and energy here is from DFT or beyond. ", "energies": "Final energies are single points by PySCF, in the def2-TZVPD basis with density fitting, in SMD's continuum of water at 25 °C, with SMD18's radii for Br and I and at least 2 Å for each metal. Elements past Kr have def2's scalar-relativistic core potentials, and there is no other relativity, no spin–orbit coupling and no counterpoise correction. The second continuum is C-PCM, with 1.2 times the van der Waals radii (1.32 Å for H, and at least 2.4 Å for metals) and no surface tensions. The values in a vacuum are on the same structures. There most ions with two or more negative charges don't bind their last electrons, which only the basis holds in. CCSD(T) is a composite estimate of its basis limit in a vacuum, with ωB97M-V's solvation energy added: Hartree–Fock in quadruple zeta, MP2's correlation extrapolated from triple and quadruple zeta (both by PySCF), and Psi4's DLPNO-CCSD(T) less its local MP2 in triple zeta, with its normal cut-offs, but for a tight one on pairs and looser ones on triples. The bases are jun-cc-pV(n+d)Z for H, B to F and Al to Cl, cc-pwCVnZ for the d block, and aug-cc-pwCVnZ less its highest diffuse shell for the heavier p block, with core potentials from Cu on. The d block's outer cores and the heavier p block's d shells are correlated, and other cores are frozen. On 14 small reactions of ours, the local approximation was 0.014 eV (0.6% of their mean size) from canonical CCSD(T) on average, and at most 0.04 eV (3%), and bound every complex a little too weakly.", "charges_and_bond_orders": "Charges, Wiberg's bond orders (both in intrinsic atomic orbitals) and frontier levels are ωB97M-V's in SMD. Atoms are numbered by their lines in that point's own structure, and angles are in degrees.", "free_energies": "A free energy adds to each method's energy the zero-point and thermal terms of a rigid rotor and harmonic oscillator, with Grimme's free-rotor entropy for soft modes, at 1 mol/L. Each state is the lowest arrangement that was found for it, with no symmetry number or entropy of conformers, so values are for one bond. Changes of conformer and of hydrogen bonds, the moves of protons away from an intermediate's centre or within the reactants' and products' complexes, and a metal's uptake of water are all taken to be fast.", "barriers_and_rates": "The barrier is the largest rise in free energy along the path, from the separate reactants, their complex, or any intermediate that is reached before that rise's top. B3LYP-D4, with estimated thermal terms, judges which minima off the path are so reached. But where such a minimum seemed deep enough to raise the barrier, and its way in lay within about 30 kJ/mol of that top, ωB97M-V at 25 °C settles it for all methods. Every method's barrier is along the path that is lowest by ωB97M-V, which needn't be its own lowest. Rates are Eyring's, with no tunnelling or recrossing. The continuum is that of pure water at 25 °C at every temperature, which is a rough stand-in for a hot or concentrated bath, and its own entropy is counted in the energy. Bringing molecules together costs a gas's entropy here, so a barrier from the separate reactants probably grows too fast with temperature, by roughly 15 kJ/mol in 100 K, and these rates give no reliable activation energy."}, "known_errors": "These calculations missed their check against measurements, in every method. On 31 measured rates of molecules in water, ωB97M-V's barriers are 13 kJ/mol (17%) off on average, which is over a hundredfold in rate. It orders 49 of 53 clearly different pairs of molecules' rates rightly, but its differences are about as far off as the measured ones are large. Against 19 etch rates of Si, Ge and their compounds, each taken as one site's barrier, it's 27 kJ/mol (30%) off, and orders only 16 of 21 clear pairs rightly, so it doesn't predict selectivities. Its 22 activation energies are 30 kJ/mol (51%) too low on average. No molecule tested an oxidation, fluoride's attack on Si, or any bond of Si or Ge but Si–O, and nothing tested HfO₂, ZrO₂, a low-k film or any III–V compound but AlN. For Si–Si and Si–H bonds, ωB97M-V's barriers are 4 kJ/mol (5%) off on average against five etch rates of silicon, in baths with no oxidant. In our own tests, three new searches in place of the one, with an earlier and less thorough way of following them up, moved 102 barriers by 4 kJ/mol (6%) on average, 13 of them by over 10, and by at most 26. Converging and vibrating the structures again in a triple-zeta basis on every atom moved 21 smaller cases' barriers by 1.2 kJ/mol (1.4%) on average, and by at most 4. The forces leave out the grid's response. Adding it, on a finer grid, moved 34 structures' free energies by 0.3 kJ/mol on average (0.4% of a typical barrier), and by at most 3.", "separate_reactants": {"about": "The zero of every level is the cluster alone at 1 mol/L, and the etchant together with its waters at 1 mol/L, each in the continuum. That leaves out the coming together of F⁻ and NH₄⁺ from a dilute bath, whose free energy is −6 kJ/mol by ωB97M-V at 1 mol/L, from three waters round each. The etchant's waters are arranged as in a further search, for forms with fewer hydrogen bonds, whose softer vibrations lower the free energy. ", "cluster": {"centre": "Si2", "centre's_charge": 0.74, "centre's_neighbours": [{"atoms": "Si2–Si10", "group": "SiH(Si)(Si), which leaves", "length_ang": 2.351, "bond_order": 0.94, "charge": -0.02}, {"atoms": "Si2–O1", "group": "OH", "length_ang": 1.675, "bond_order": 0.75, "charge": -0.9, "hydrogen_bonds_accepted": 0, "angle_from_the_leaving_atom": 111}, {"atoms": "Si2–Si3", "group": "SiH(Si)(Si)", "length_ang": 2.344, "bond_order": 0.97, "charge": 0.01, "angle_from_the_leaving_atom": 110}, {"atoms": "Si2–H13", "group": "H", "length_ang": 1.492, "bond_order": 0.9, "charge": -0.15, "angle_from_the_leaving_atom": 109}], "highest_filled_eV": -9.195, "lowest_empty_eV": 0.374}, "etchant_with_its_waters": {"molecules": "F⁻ + NH₄⁺ + 3 H₂O", "highest_filled_eV": -11.274, "imaginary_modes_counted_as_real_per_cm": ["50i", "33i", "23i", "15i"]}}, "mechanism": "associative: the centre takes a new group, and the bond breaks afterwards", "lowest_path_found": [{"point": "the reactants' complex", "molecules": "Si₁₀H₁₆O + F⁻ + NH₄⁺ + 3 H₂O", "free_energy_at_25_C_kJ_per_mol": {"ωB97M-V": 26.6, "PBE0-D3(BJ)": 17.8, "r²SCAN-D4": 20.8, "LC-ωPBE-D3(BJ)": 27.9, "ωB97M-V in C-PCM": 23.1}, "energy_without_thermal_terms_by_ωB97M-V_kJ_per_mol": -52.8, "centre": "Si2", "centre's_charge": 0.74, "centre's_neighbours": [{"atoms": "Si2–Si10", "group": "SiH(Si)(Si), which leaves", "length_ang": 2.348, "bond_order": 0.96, "charge": 0.0}, {"atoms": "Si2–O1", "group": "OH", "length_ang": 1.66, "bond_order": 0.77, "charge": -0.91, "hydrogen_bonds_accepted": 1, "angle_from_the_leaving_atom": 108}, {"atoms": "Si2–Si3", "group": "SiH(Si)(Si)", "length_ang": 2.354, "bond_order": 0.94, "charge": -0.03, "angle_from_the_leaving_atom": 109}, {"atoms": "Si2–H18", "group": "H", "length_ang": 1.493, "bond_order": 0.91, "charge": -0.15, "angle_from_the_leaving_atom": 109}]}, {"point": "saddle 1", "what": "Between the two ends of its descents, Si2–F12 forms.", "unstable_mode_per_cm": "84i", "that_mode_mostly_changes": ["Si2–F12"], "free_energy_at_25_C_kJ_per_mol": {"ωB97M-V": 53.7, "PBE0-D3(BJ)": 58.7, "r²SCAN-D4": 53.7, "LC-ωPBE-D3(BJ)": 62.8, "ωB97M-V in C-PCM": 49.0}, "energy_without_thermal_terms_by_ωB97M-V_kJ_per_mol": -31.5, "centre": "Si2", "centre's_charge": 0.76, "centre's_neighbours": [{"atoms": "Si2–Si10", "group": "SiH(Si)(Si), which leaves", "length_ang": 2.341, "bond_order": 0.95, "charge": 0.02}, {"atoms": "Si2–O1", "group": "OH", "length_ang": 1.696, "bond_order": 0.71, "charge": -0.86, "hydrogen_bonds_accepted": 1, "angle_from_the_leaving_atom": 122}, {"atoms": "Si2–Si3", "group": "SiH(Si)(Si)", "length_ang": 2.344, "bond_order": 0.94, "charge": 0.01, "angle_from_the_leaving_atom": 112}, {"atoms": "Si2–F12", "group": "F", "length_ang": 2.317, "bond_order": 0.14, "charge": -0.66, "hydrogen_bonds_accepted": 2, "angle_from_the_leaving_atom": 82}, {"atoms": "Si2–H18", "group": "H", "length_ang": 1.517, "bond_order": 0.85, "charge": -0.21, "angle_from_the_leaving_atom": 100}]}, {"point": "intermediate 1", "what": "an adduct", "molecules": "Si₁₀H₁₆OF⁻ + NH₄⁺ + 3 H₂O", "free_energy_at_25_C_kJ_per_mol": {"ωB97M-V": 39.8, "PBE0-D3(BJ)": 43.8, "r²SCAN-D4": 39.5, "LC-ωPBE-D3(BJ)": 50.3, "ωB97M-V in C-PCM": 34.1}, "energy_without_thermal_terms_by_ωB97M-V_kJ_per_mol": -41.7, "centre": "Si2", "centre's_charge": 0.84, "centre's_neighbours": [{"atoms": "Si2–Si10", "group": "SiH(Si)(Si), which leaves", "length_ang": 2.358, "bond_order": 0.92, "charge": -0.01}, {"atoms": "Si2–O1", "group": "OH", "length_ang": 1.714, "bond_order": 0.68, "charge": -0.86, "hydrogen_bonds_accepted": 1, "angle_from_the_leaving_atom": 125}, {"atoms": "Si2–Si3", "group": "SiH(Si)(Si)", "length_ang": 2.358, "bond_order": 0.92, "charge": -0.01, "angle_from_the_leaving_atom": 111}, {"atoms": "Si2–F12", "group": "F", "length_ang": 1.91, "bond_order": 0.3, "charge": -0.62, "hydrogen_bonds_accepted": 2, "angle_from_the_leaving_atom": 88}, {"atoms": "Si2–H18", "group": "H", "length_ang": 1.545, "bond_order": 0.79, "charge": -0.27, "angle_from_the_leaving_atom": 94}]}, {"point": "saddle 2", "what": "Between the two ends of its descents, Si2–Si10 breaks.", "unstable_mode_per_cm": "37i", "that_mode_mostly_changes": ["Si2–Si10"], "free_energy_at_25_C_kJ_per_mol": {"ωB97M-V": 53.7, "PBE0-D3(BJ)": 58.0, "r²SCAN-D4": 59.3, "LC-ωPBE-D3(BJ)": 81.2, "ωB97M-V in C-PCM": 48.0}, "energy_without_thermal_terms_by_ωB97M-V_kJ_per_mol": -25.9, "centre": "Si2", "centre's_charge": 1.28, "centre's_neighbours": [{"atoms": "Si2–Si10", "group": "SiH(Si)(Si), which leaves", "length_ang": 3.569, "bond_order": 0.1, "charge": -0.42}, {"atoms": "Si2–O1", "group": "OH", "length_ang": 1.669, "bond_order": 0.69, "charge": -0.86, "hydrogen_bonds_accepted": 2, "angle_from_the_leaving_atom": 67}, {"atoms": "Si2–Si3", "group": "SiH(Si)(Si)", "length_ang": 2.346, "bond_order": 0.93, "charge": -0.05, "angle_from_the_leaving_atom": 83}, {"atoms": "Si2–F12", "group": "F", "length_ang": 1.638, "bond_order": 0.61, "charge": -0.59, "hydrogen_bonds_accepted": 0, "angle_from_the_leaving_atom": 167}, {"atoms": "Si2–H18", "group": "H", "length_ang": 1.481, "bond_order": 0.87, "charge": -0.18, "angle_from_the_leaving_atom": 78}]}, {"point": "intermediate 2", "what": "an intermediate with the bond broken and a new group on the centre", "molecules": "Si₁₀H₁₆OF⁻ + NH₄⁺ + 3 H₂O", "free_energy_at_25_C_kJ_per_mol": {"ωB97M-V": 44.0, "PBE0-D3(BJ)": 46.8, "r²SCAN-D4": 43.6, "LC-ωPBE-D3(BJ)": 71.9, "ωB97M-V in C-PCM": 37.8}, "energy_without_thermal_terms_by_ωB97M-V_kJ_per_mol": -32.2, "centre": "Si2", "centre's_charge": 1.29, "centre's_neighbours": [{"atoms": "Si2–Si10", "group": "SiH(Si)(Si), which leaves", "length_ang": 4.167, "bond_order": 0, "charge": -0.38}, {"atoms": "Si2–O1", "group": "OH", "length_ang": 1.646, "bond_order": 0.77, "charge": -0.87, "hydrogen_bonds_accepted": 2, "angle_from_the_leaving_atom": 44}, {"atoms": "Si2–Si3", "group": "SiH(Si)(Si)", "length_ang": 2.345, "bond_order": 0.93, "charge": -0.06, "angle_from_the_leaving_atom": 78}, {"atoms": "Si2–F12", "group": "F", "length_ang": 1.636, "bond_order": 0.6, "charge": -0.59, "hydrogen_bonds_accepted": 0, "angle_from_the_leaving_atom": 99}, {"atoms": "Si2–H18", "group": "H", "length_ang": 1.481, "bond_order": 0.89, "charge": -0.17, "angle_from_the_leaving_atom": 147}]}, {"point": "saddle 3", "what": "Between the two ends of its descents, H17 moves from O1 to Si10.", "unstable_mode_per_cm": "960i", "that_mode_mostly_changes": ["O1–H17", "Si10–H17"], "free_energy_at_25_C_kJ_per_mol": {"ωB97M-V": 53.5, "PBE0-D3(BJ)": 49.6, "r²SCAN-D4": 39.5, "LC-ωPBE-D3(BJ)": 73.4, "ωB97M-V in C-PCM": 47.1}, "energy_without_thermal_terms_by_ωB97M-V_kJ_per_mol": -12.2, "centre": "Si2", "centre's_charge": 1.29, "centre's_neighbours": [{"atoms": "Si2–Si10", "group": "SiH(Si)(Si), which leaves", "length_ang": 4.155, "bond_order": 0, "charge": -0.2}, {"atoms": "Si2–O1", "group": "OH", "length_ang": 1.619, "bond_order": 0.85, "charge": -0.95, "hydrogen_bonds_accepted": 2, "angle_from_the_leaving_atom": 40}, {"atoms": "Si2–Si3", "group": "SiH(Si)(Si)", "length_ang": 2.352, "bond_order": 0.91, "charge": -0.07, "angle_from_the_leaving_atom": 81}, {"atoms": "Si2–F12", "group": "F", "length_ang": 1.643, "bond_order": 0.59, "charge": -0.6, "hydrogen_bonds_accepted": 0, "angle_from_the_leaving_atom": 101}, {"atoms": "Si2–H18", "group": "H", "length_ang": 1.487, "bond_order": 0.88, "charge": -0.19, "angle_from_the_leaving_atom": 147}], "other_changing_bonds": [{"atoms": "O1–H17", "length_ang": 1.255, "bond_order": 0.37}, {"atoms": "Si10–H17", "length_ang": 1.841, "bond_order": 0.54}]}, {"point": "the products' complex", "molecules": "Si₁₀H₁₆OF⁻ + NH₄⁺ + 3 H₂O", "free_energy_at_25_C_kJ_per_mol": {"ωB97M-V": -39.3, "PBE0-D3(BJ)": -24.4, "r²SCAN-D4": -36.9, "LC-ωPBE-D3(BJ)": -22.5, "ωB97M-V in C-PCM": -42.6}, "energy_without_thermal_terms_by_ωB97M-V_kJ_per_mol": -104.4, "centre": "Si2", "centre's_charge": 1.29, "centre's_neighbours": [{"atoms": "Si2–Si10", "group": "SiH₂(Si)(Si), which leaves", "length_ang": 4.102, "bond_order": 0, "charge": 0.21}, {"atoms": "Si2–O1", "group": "O", "length_ang": 1.592, "bond_order": 0.96, "charge": -1.03, "hydrogen_bonds_accepted": 3}, {"atoms": "Si2–Si3", "group": "SiH(Si)(Si)", "length_ang": 2.37, "bond_order": 0.89, "charge": -0.07}, {"atoms": "Si2–F12", "group": "F", "length_ang": 1.653, "bond_order": 0.57, "charge": -0.61, "hydrogen_bonds_accepted": 0}, {"atoms": "Si2–H18", "group": "H", "length_ang": 1.492, "bond_order": 0.84, "charge": -0.22}]}], "barrier": {"at_25_C_kJ_per_mol": {"ωB97M-V": 53.7, "PBE0-D3(BJ)": 58.7, "r²SCAN-D4": 59.3, "LC-ωPBE-D3(BJ)": 81.2, "ωB97M-V in C-PCM": 49.0}, "range_over_the_methods_kJ_per_mol": 32.2, "that_range_as_percent_of_ωB97M-V's_barrier": 60, "by_ωB97M-V_it_runs": "from the separate reactants to saddle 2", "its_parts_by_ωB97M-V_kJ_per_mol": {"energy_in_a_vacuum": -101.8, "the_continuum": 75.9, "zero_point_energy": 13.0, "thermal_enthalpy": -5.4, "minus_T_times_entropy": 72.1}, "the_same_rise_by_the_structures'_B3LYP-D4_kJ_per_mol": 82.7}, "rates": [{"celsius": 25, "barrier_by_ωB97M-V_kJ_per_mol": 53.7, "log10_of_the_rate_per_second_with_1_mol_per_L_of_etchant_with_its_parts_together": {"ωB97M-V": 3.4, "PBE0-D3(BJ)": 2.5, "r²SCAN-D4": 2.4, "LC-ωPBE-D3(BJ)": -1.4, "ωB97M-V in C-PCM": 4.2}}, {"celsius": 80, "barrier_by_ωB97M-V_kJ_per_mol": 66.9, "log10_of_the_rate_per_second_with_1_mol_per_L_of_etchant_with_its_parts_together": {"ωB97M-V": 3.0, "PBE0-D3(BJ)": 2.2, "r²SCAN-D4": 2.2, "LC-ωPBE-D3(BJ)": -1.0, "ωB97M-V in C-PCM": 3.7}}], "net_reaction": {"about": "That bond's reaction with the neutral reagent, between separate molecules in the continuum with no explicit water, each at 1 mol/L but for water, which is pure. Against eight measured equilibria, ωB97M-V's net reactions are 28 kJ/mol (109%) too favourable for the four in which HF replaces a borate's OH, and 6 (47%) off on average for the rest. Against the NBS tables (Wagman et al., J. Phys. Chem. Ref. Data 11, Suppl. 2, 1982), ωB97M-V in SMD hydrates a lone HF 14 kJ/mol (43%) too weakly, and a water 4 kJ/mol (16%) too strongly, which by itself makes the side with HF too high.", "smiles": "F + O[SiH]1[SiH]2[SiH2][SiH]3[SiH2][SiH]([SiH2]2)[SiH2][SiH]1[SiH2]3 >> O[SiH](F)[SiH]1[SiH2][SiH]2[SiH2][SiH2][SiH2][SiH]([SiH2]2)[SiH2]1", "free_energy_at_25_C_kJ_per_mol": {"ωB97M-V": -93.8, "PBE0-D3(BJ)": -69.3, "r²SCAN-D4": -87.3, "LC-ωPBE-D3(BJ)": -76.8, "CCSD(T)": -83.5, "ωB97M-V in C-PCM": -92.9}, "energy_without_thermal_terms_by_ωB97M-V_kJ_per_mol": -127.0}, "starts_in_the_search": 10249, "series": ["A bond on an edge of a ten-atom cage cut from silicon and capped with H, as on a (100) face, in which what changes is the centre's groups", "SiH(OH)–Si on an edge of a ten-atom cage cut from silicon and capped with H, as on a (100) face with each etchant"], "structures_ang": {"the separate cluster": ["O -1.976 -3.058 0.695", "Si -0.884 -2.355 -0.363", "Si 1.015 -1.841 0.912", "Si 2.613 -0.806 -0.463", "Si 1.733 1.164 -1.385", "Si 1.101 2.618 0.346", "Si -0.516 1.591 1.704", "Si 0.389 -0.368 2.629", "Si -2.395 1.059 0.401", "Si -1.772 -0.402 -1.326", "Si -0.151 0.630 -2.676", "H -2.850 -3.300 0.350", "H -0.534 -3.320 -1.445", "H 1.585 -3.091 1.494", "H 3.022 -1.736 -1.552", "H 3.824 -0.490 0.345", "H 2.763 1.818 -2.243", "H 0.550 3.876 -0.231", "H 2.293 2.974 1.164", "H -0.912 2.523 2.800", "H 1.577 -0.027 3.460", "H -0.615 -1.022 3.514", "H -2.979 2.306 -0.166", "H -3.434 0.418 1.254", "H -2.968 -0.747 -2.151", "H -0.719 1.867 -3.280", "H 0.240 -0.282 -3.787"], "the reactants' complex": ["O 0.795 0.256 2.255", "Si 1.510 0.584 0.793", "Si 0.737 -0.839 -0.916", "Si 1.763 -0.269 -2.951", "Si 1.259 1.952 -3.512", "Si -1.069 2.180 -3.713", "Si -2.102 1.631 -1.677", "Si -1.585 -0.596 -1.140", "Si -1.300 3.093 -0.024", "Si 1.016 2.810 0.231", "Si 2.048 3.358 -1.807", "F 1.321 -1.896 3.425", "N -1.294 -2.465 3.378", "O -0.951 -4.207 1.121", "O -1.892 0.286 2.874", "O 1.699 -3.857 1.757", "H 1.041 -0.613 2.728", "H 2.991 0.423 0.906", "H 1.060 -2.260 -0.597", "H 3.239 -0.437 -2.838", "H 1.285 -1.182 -4.027", "H 1.915 2.311 -4.803", "H -1.409 3.580 -4.090", "H -1.567 1.284 -4.794", "H -3.580 1.787 -1.811", "H -2.095 -1.490 -2.217", "H -2.265 -0.984 0.127", "H -2.001 2.847 1.266", "H -1.588 4.496 -0.435", "H 1.516 3.722 1.303", "H 3.526 3.218 -1.687", "H 1.751 4.778 -2.143", "H 1.616 -3.084 2.383", "H -0.266 -2.299 3.540", "H -1.728 -2.901 4.195", "H -1.730 -1.539 3.189", "H -1.131 -3.822 0.250", "H -1.382 -3.087 2.549", "H -2.426 0.475 2.088", "H -0.956 0.383 2.578", "H 2.200 -3.516 1.001", "H 0.027 -4.110 1.249"], "saddle 1": ["O 1.987 -1.738 -0.407", "Si 0.339 -1.374 -0.576", "Si -0.321 0.249 -2.133", "Si -2.345 -0.532 -3.037", "Si -3.924 -0.786 -1.316", "Si -4.272 1.327 -0.349", "Si -2.264 2.132 0.568", "Si -0.713 2.350 -1.180", "Si -1.607 0.602 2.220", "Si -1.132 -1.472 1.243", "Si -3.156 -2.266 0.342", "F 1.122 0.474 0.583", "N 3.267 1.316 -0.673", "O 2.313 0.491 2.897", "O 3.633 -1.668 1.816", "O 5.429 -0.061 0.540", "H 2.224 -2.555 -0.873", "H -0.081 -2.630 -1.317", "H 0.684 0.361 -3.235", "H -2.888 0.427 -4.041", "H -2.138 -1.833 -3.734", "H -5.211 -1.288 -1.883", "H -4.782 2.269 -1.386", "H -5.311 1.230 0.716", "H -2.526 3.465 1.188", "H 0.539 3.013 -0.728", "H -1.330 3.251 -2.200", "H -2.767 0.444 3.149", "H -0.483 1.131 3.035", "H -0.660 -2.441 2.278", "H -4.204 -2.371 1.398", "H -2.983 -3.625 -0.246", "H 4.110 0.837 -0.280", "H 2.394 0.991 -0.161", "H 3.372 2.330 -0.575", "H 3.184 1.091 -1.669", "H 1.662 0.370 3.603", "H 1.783 0.510 2.053", "H 3.210 -0.965 2.363", "H 3.020 -1.748 1.049", "H 5.965 -0.593 -0.068", "H 4.859 -0.714 1.025"], "intermediate 1": ["O 1.981 -1.870 -0.387", "Si 0.385 -1.249 -0.444", "Si -0.341 0.260 -2.103", "Si -2.329 -0.585 -3.022", "Si -3.942 -0.820 -1.331", "Si -4.351 1.306 -0.422", "Si -2.378 2.176 0.511", "Si -0.786 2.379 -1.204", "Si -1.691 0.716 2.219", "Si -1.194 -1.384 1.301", "Si -3.182 -2.234 0.385", "F 1.179 0.224 0.476", "N 3.379 1.456 -0.574", "O 2.298 0.263 2.927", "O 3.789 -1.726 1.669", "O 5.517 -0.036 0.440", "H 2.035 -2.739 -0.812", "H -0.143 -2.503 -1.176", "H 0.664 0.397 -3.204", "H -2.875 0.327 -4.069", "H -2.087 -1.903 -3.675", "H -5.209 -1.360 -1.910", "H -4.860 2.218 -1.486", "H -5.408 1.214 0.626", "H -2.676 3.522 1.088", "H 0.457 3.011 -0.679", "H -1.340 3.310 -2.231", "H -2.803 0.626 3.211", "H -0.521 1.293 2.938", "H -0.753 -2.306 2.395", "H -4.255 -2.332 1.417", "H -2.974 -3.607 -0.157", "H 4.232 0.933 -0.254", "H 2.525 1.013 -0.167", "H 3.437 2.435 -0.273", "H 3.318 1.429 -1.597", "H 1.642 0.023 3.599", "H 1.795 0.291 2.082", "H 3.342 -1.098 2.280", "H 3.135 -1.823 0.934", "H 6.028 -0.529 -0.220", "H 4.956 -0.717 0.900"], "saddle 2": ["O 1.802 0.654 -1.424", "Si 2.302 1.356 0.005", "Si 0.629 2.413 1.265", "Si -1.536 2.200 0.366", "Si -2.855 0.458 1.229", "Si -2.615 0.361 3.559", "Si -0.379 -0.139 4.063", "Si 0.847 1.781 3.519", "Si 0.392 -1.970 2.809", "Si 0.248 -1.520 0.505", "Si -2.093 -1.562 0.313", "F 3.280 2.539 -0.567", "N -0.882 -1.024 -3.652", "O 0.263 1.564 -3.543", "O 1.170 -2.770 -2.862", "O 3.280 -0.996 -3.126", "H 1.193 -0.089 -1.164", "H 3.209 0.461 0.759", "H 0.974 3.868 1.196", "H -2.219 3.503 0.620", "H -1.421 2.063 -1.114", "H -4.278 0.770 0.890", "H -3.015 1.646 4.203", "H -3.517 -0.697 4.100", "H -0.243 -0.366 5.535", "H 2.298 1.590 3.807", "H 0.385 2.927 4.356", "H 1.810 -2.183 3.243", "H -0.345 -3.172 3.318", "H 0.566 -2.925 -0.001", "H -2.534 -1.558 -1.120", "H -2.873 -2.676 0.943", "H -1.663 -1.094 -2.989", "H -1.219 -1.259 -4.591", "H -0.127 -1.696 -3.365", "H -0.507 -0.045 -3.643", "H -0.392 2.195 -3.207", "H 0.849 1.383 -2.775", "H 1.065 -2.878 -1.900", "H 1.967 -2.195 -2.965", "H 2.866 -0.297 -2.575", "H 3.320 -0.621 -4.019"], "intermediate 2": ["O -1.285 -1.582 0.935", "Si -1.415 -0.999 2.469", "Si 0.063 0.752 2.966", "Si -0.861 2.877 2.541", "Si -0.156 3.919 0.562", "Si 2.181 3.752 0.458", "Si 2.754 1.505 0.109", "Si 2.190 0.308 2.050", "Si 1.621 0.693 -1.781", "Si -0.680 0.587 -1.314", "Si -1.143 2.892 -1.305", "F -2.948 -0.466 2.672", "N 0.658 -3.328 -2.518", "O -1.974 -2.468 -2.967", "O 0.788 -3.356 0.281", "O -2.939 -3.282 -0.522", "H -1.118 -0.869 0.203", "H -1.290 -2.167 3.370", "H 0.215 0.655 4.451", "H -0.480 3.735 3.701", "H -2.346 2.753 2.569", "H -0.542 5.359 0.677", "H 2.698 4.582 -0.668", "H 2.803 4.275 1.709", "H 4.239 1.396 -0.033", "H 2.295 -1.160 1.809", "H 3.185 0.636 3.113", "H 2.079 1.538 -2.931", "H 2.194 -0.664 -2.056", "H -1.194 0.269 -2.713", "H -2.611 3.164 -1.188", "H -0.704 3.680 -2.502", "H 0.835 -4.257 -2.914", "H 1.329 -2.661 -2.912", "H -0.321 -3.021 -2.748", "H -3.865 -3.055 -0.351", "H -2.389 -2.740 -2.111", "H -1.873 -1.502 -2.894", "H 1.594 -2.945 0.631", "H 0.065 -2.748 0.550", "H -2.419 -2.701 0.078", "H 0.769 -3.356 -1.474"], "saddle 3": ["O 0.662 -0.533 -1.966", "Si 1.917 0.470 -2.163", "Si 2.123 2.120 -0.500", "Si 0.019 3.037 0.032", "Si -1.033 2.188 1.954", "Si 0.534 2.137 3.698", "Si 2.214 0.590 3.163", "Si 3.421 1.446 1.343", "Si 1.279 -1.509 2.683", "Si -0.216 -1.409 0.868", "Si -1.905 0.029 1.650", "F 3.312 -0.397 -2.162", "N -1.977 0.277 -2.554", "O -1.870 -3.812 -1.631", "O -0.049 -2.737 -3.368", "O -3.678 -1.766 -1.689", "H 0.372 -0.890 -0.798", "H 1.871 1.075 -3.521", "H 2.897 3.216 -1.163", "H -0.875 2.883 -1.152", "H 0.213 4.503 0.233", "H -2.120 3.154 2.303", "H 1.128 3.488 3.915", "H -0.140 1.740 4.967", "H 3.169 0.486 4.309", "H 4.432 0.456 0.877", "H 4.174 2.647 1.809", "H 2.416 -2.437 2.398", "H 0.662 -2.007 3.952", "H -0.870 -2.776 0.922", "H -2.544 -0.358 2.946", "H -3.023 0.132 0.664", "H -0.987 -0.005 -2.366", "H -2.177 1.151 -2.057", "H -2.634 -0.475 -2.223", "H -2.106 0.430 -3.559", "H -1.469 -3.735 -0.750", "H -1.177 -3.468 -2.251", "H 0.731 -3.293 -3.516", "H 0.289 -1.936 -2.892", "H -3.924 -1.572 -0.772", "H -3.062 -2.542 -1.632"], "the products' complex": ["O -1.777 0.576 1.878", "Si -1.833 -0.924 1.347", "Si -2.021 -1.255 -0.992", "Si -1.021 -3.321 -1.502", "Si 1.297 -3.166 -1.838", "Si 1.641 -1.754 -3.680", "Si 0.959 0.421 -3.121", "Si -1.301 0.434 -2.465", "Si 2.398 1.218 -1.448", "Si 2.086 -0.091 0.467", "Si 2.476 -2.364 0.031", "F -3.204 -1.660 1.905", "N -0.823 2.873 0.861", "O 1.308 3.106 2.729", "O -3.921 1.960 2.702", "O -0.089 1.076 3.891", "H 2.936 0.370 1.600", "H -0.758 -1.790 1.912", "H -3.482 -1.408 -1.274", "H -1.311 -4.286 -0.403", "H -1.612 -3.880 -2.751", "H 1.818 -4.529 -2.154", "H 0.857 -2.258 -4.842", "H 3.078 -1.739 -4.070", "H 1.073 1.302 -4.321", "H -2.101 0.274 -3.714", "H -1.642 1.773 -1.906", "H 2.099 2.645 -1.140", "H 3.806 1.131 -1.924", "H 0.669 0.097 0.862", "H 3.932 -2.538 -0.238", "H 2.139 -3.176 1.233", "H 0.021 3.074 1.442", "H -1.223 1.933 1.169", "H -0.564 2.848 -0.129", "H -1.521 3.610 1.000", "H 0.907 2.335 3.208", "H 2.172 2.794 2.421", "H -4.023 1.763 3.645", "H -3.140 1.413 2.414", "H -0.729 0.847 3.156", "H 0.423 0.267 4.041"]}, "run_times": ["search by a learned potential (OrbMol-v2) plus a model of solvation (42 atoms): 1,047 s on 32 vCPUs (AMD EPYC).", "convergence of saddles, with the descents to their ends, by B3LYP-D4 in C-PCM water, in PySCF, 3 runs (42 atoms): 1,424 to 2,997 s each on 32 vCPUs (AMD EPYC).", "relaxation of the lowest candidates by B3LYP-D4 in C-PCM water, in PySCF, 5 runs (42 atoms): 140 to 2,051 s each on 32 vCPUs (AMD EPYC, Intel Xeon).", "vibrations by B3LYP-D4 in C-PCM water, in PySCF, 23 runs (27 to 42 atoms): 805 to 1,957 s each on 32 vCPUs (AMD EPYC, Intel Xeon).", "search by a learned potential (OrbMol-v2) plus a model of solvation, 3 runs (15 to 29 atoms): 56 to 397 s each on 16 vCPUs (AMD EPYC).", "relaxation of the lowest candidates by B3LYP-D4 in C-PCM water, in PySCF, 2 runs (27 to 29 atoms): 231 to 587 s each on 16 vCPUs (AMD EPYC).", "relaxation of the lowest candidates by B3LYP-D4 in C-PCM water, in PySCF, 2 runs (2 to 15 atoms): 12 to 152 s each on 4 vCPUs (AMD EPYC).", "vibrations by B3LYP-D4 in C-PCM water, in PySCF, 2 runs (2 to 15 atoms): 7 to 250 s each on 4 vCPUs (AMD EPYC).", "search by a learned potential (OrbMol-v2) plus a model of solvation (2 atoms): 11 s on 4 vCPUs (AMD EPYC).", "def2-TZVPD single points in PySCF, in four functionals in SMD water, and in ωB97M-V also in C-PCM and a vacuum, 7 runs (42 atoms): 1,134 to 1,335 s each on 16 vCPUs (AMD EPYC, Intel Xeon).", "def2-TZVPD single points in PySCF, in four functionals in SMD water, and in ωB97M-V also in C-PCM and a vacuum, 2 runs (27 to 29 atoms): 688 to 860 s each on 8 vCPUs (AMD EPYC).", "def2-TZVPD single points in PySCF, in four functionals in SMD water, and in ωB97M-V also in C-PCM and a vacuum, 2 runs (2 to 15 atoms): 11 to 102 s each on 4 vCPUs (AMD EPYC)."]}